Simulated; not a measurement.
{"formula": "VFeCoSn", "space_group": "F-43m", "property": "Bader charges", "method": {"name": "r²SCAN, with Bader's analysis of the density", "program": "our DFT code", "known_error": "In our tests on over 100 crystals, our DFT code's and VASP's mean charges of an element differed by 0.01 e in the median, and by about 0.3 e at most, in perchlorates, where our DFT code's match a calculation with all the electrons."}, "notes": ["A Bader charge is not an oxidation state: in a salt it's usually smaller, and in an alloy it also counts how the atoms share the space.", "Our own script averages the atoms' charges, and gives any maximum of the density on a bond between two like atoms of a non-metal or metalloid to those atoms.", "Electrons between the atoms, as in an electride, count as an atom's unless the density has a maximum there.", "The values leave out spin–orbit coupling.", "The remaining notes are on the crystal's structure and ground state.", "r²SCAN puts the magnetic metals Cr, Fe and Co too low in energy beside many of their compounds, so one that has been made can seem unstable, most of all where that element is among its competing phases. r²SCAN puts grey tin, the reference for Sn, about 0.1 eV per atom too far below white tin, the metal (against the real difference in Mehl et al., arXiv:2010.07168). So a metal's formation energy can be about 0.1 eV too high for each Sn atom, as our fit to measured intermetallics also finds, with a wide scatter. That changes its energy above the hull only where elemental Sn is a competing phase.", "r²SCAN can give a metal moments that are too large, or that the real one lacks, and can choose the wrong order."], "caution": "The crystal's structure or ground state is in some doubt; see the notes after the results.", "structure": {"cell": {"a": 5.997}, "sites": [["V", "4a", 0, 0, 0], ["Fe", "4c", 0.25, 0.25, 0.25], ["Co", "4d", 0.75, 0.75, 0.75], ["Sn", "4b", 0.5, 0.5, 0.5]], "relaxed_in": "r²SCAN", "starting_structure": "a calculated one from the Alexandria database"}, "values": {"mean_charges_e": {"V": 0.96, "Fe": -0.39, "Co": -0.52, "Sn": -0.04}, "mean_basin_volumes_Å3": {"V": 10.6, "Fe": 13.2, "Co": 13.2, "Sn": 17.0}}, "ground_state": {"method": "r²SCAN", "program": "our DFT code", "energy_above_hull_meV_per_atom": 186, "magnetic_order": "ferrimagnetic", "kind_of_order_is_decided_in_this_method": false}, "notes_on_the_results": {"notes": ["The remaining notes are on the crystal's structure and ground state.", "The magnetic order is undecided, since the lowest states are too close to rank with confidence."]}, "run_times": {"this_property": ["Our DFT code, r²SCAN single point with Bader charges (4 atoms, 16×16×16 k-mesh, spin-polarised): 70 s on 4 vCPUs (AMD EPYC)."]}}